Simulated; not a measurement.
{"film": "Co", "face": "Co(0001)", "precursor": "Co(acac)2", "co_reactants": ["HCOOH"], "abbreviations": {"Hacac": "acetylacetone (enol), C5H8O2", "acac": "acetylacetonate, C5H7O2"}, "about": "A calculated cycle of thermal atomic layer deposition (ALD), in growth on one face of the film itself, so it says nothing of nucleation on another material. Its values are calculated, and use a measurement only where they say so. The precursor and the process may never have been tried, and volatility wasn't calculated. * marks an adsorbed species, (g) a gas and (s) a solid. Formulas show which atoms are joined, and no multiple bonds.", "caveat": "In rev-vdW-DF2's tests of this slab with Cl, CO and an adatom, a finer k-mesh than the energies' moved an energy of adsorption by up to 0.02 eV (1.2%), a wider cell (where the site was the same) by 0.01 eV (0.7%), and more held layers by 0.02 eV (0.9%), where the percentages are of those energies' mean size. r²SCAN+rVV10 makes the clean slab a stronger magnet than rev-vdW-DF2 does (1.80 μB an atom against 1.67), and can stand apart on it: counted from CH₄ and H₂, it puts a C atom 0.67 eV higher, against at most 0.13 on the pure metals without spin.", "series": ["Thermal ALD on Co(0001) with HCOOH, in which the metal's precursor changes", "Thermal ALD on Co(0001) from Co(acac)2, in which the co-reactant changes", "Thermal ALD from Co(acac)2 and HCOOH, in which the film or its face changes"], "conditions": "Co(acac)2 at 10 Pa for 2 s, then HCOOH at 100 Pa for 10 s, each followed by 5 s in vacuum.", "method": {"slab": "The slab was cut from the crystal at rev-vdW-DF2's lattice (a = 2.478, c = 4.003 Å), and is 6.0 Å thick, with its lowest 50% of atoms held. It's a magnet in rev-vdW-DF2, with up to 1.7 μB on an atom, and the learned potentials that proposed its structures take no spin.", "dft": "Plane-wave PAW DFT in our DFT code. Each adsorbed fragment and each step was calculated alone on a slab about 11 to 14 Å wide. Learned potentials proposed poses and paths, and rev-vdW-DF2 gave the structures and the adsorbates' harmonic vibrations. r²SCAN+rVV10, optB88-vdW and RPBE are single points on those. optB88-vdW is close kin to rev-vdW-DF2, so their agreement shows little. RPBE has no dispersion, and can leave a molecule unbound on those structures, which acts as a false barrier to its landing, so its kinetics means little for bulky precursors.", "network": "The steps were listed by rule: the loss of each ligand, the scissions of small fragments, chosen transfers of H and of ligands, and the ways to volatile products. A step outside that list may be faster. A metal complex or silane that any of our cycles doses is taken only in the pose in which it lands, even where a step makes it on the face. Some have a form that is lower by 0.2 to about 2 eV, so such a step can be far too slow. A larger ligand breaks down only by the one or two routes that a rough search with the learned potential PET-MAD found easiest, and takes H in one order. That choice matters: for one Ru precursor, adding other cycles' carbon fragments cut the growth 7 to 600 times, and the precursor's own deposition thousands of times.", "rates": "Harmonic transition-state theory, on the adsorbates' own modes less a saddle's lowest, with those under 50 cm⁻¹ raised to that, and ideal gases with their full entropy. There's no tunnelling, and equivalent paths count once. Diffusion and a molecule's landing in its adsorbed state are assumed to have no barrier. An atom joins or leaves a solid, with no barrier, as a bare adatom. On a flat face a lone one usually lies well above the solid, so the last ligand may leave more easily at a real step or island. A metal atom can also do so with one of the face's O, as at a kink, and in a further run with one halogen. Either can give etching, which may or may not be real. Where DFT's layers of a compound film's own elements, or of Al or Zn, gather into islands, atoms also pass straight between those and the solids, which can speed etching as well as growth, though a step's values are a lone adatom's. Other atoms first have to leave theirs.", "simulation": "Our own mean-field rate equations, with 15 sites a nm² and nothing fitted to measurements, ran from the clean face for up to 100 cycles. Residues can go on building up for thousands, so even a growth that isn't marked as still changing may later fall, or stop. By-products never return, one with a metal, Si or B but no C or H leaves no faster than its vapour pressure in that functional allows (where it isn't also a reactant, and the calculated solids and 100 Pa of O2 can make it up; RPBE's is often many powers of ten above the others', and can give false etching), and the face keeps its structure. In a cycle, residues stay on top and block the face, and a solid that their chemical potentials favour is only noted. The precursor was also run by itself, on the steps that all its cycles on this face share, and once more with its metal's carbides, nitrides, oxides and phosphides free to grow and one atomic layer of the film within reach. Any carbon of its own can also become graphite, with no barrier, in a third such run, and in no other. In those three its own O, and its N except on a nitride, are crowded as its other fragments are. No other solid has a surface of its own, so the model can miss the growth of an oxide that ends a real window. The cycles ended sooner only where they repeated exactly, or were very slow to integrate. Any others are marked as still changing if their deposit varied by over 5% plus 0.005 atoms a nm² in the last 30, unless they swing. A swing's mean can depend on the time steps. Bare foreign adatoms that are under 1e-20 a site name no solid, unless the face also holds islands of them, or bare carbon chains.", "crowding": "A fragment's binding weakens as in DFT's layers of it, or of one with the same two or more atoms other than H, and steeply beyond the densest, which a small cell can make too sharp for a large ligand. Any other, and NH3, is raised by the layer's spreading pressure times its van der Waals footprint, and if it's volatile by at most its binding. Any attraction in DFT's layers is left out, unless single atoms gather into islands. A gas with a calculated vapour pressure counts as volatile above 1e-4 Pa, a sharp switch that can itself start or stop the growth. Only this cycle's own layers lend their curves, so another cycle on this face may crowd the same fragment differently. A molecule that may lie on top of the layer takes almost no room, so one that evaporates slowly can pile up past a layer. A metal complex's saddle is raised as its reactants are, and any other by the mean of its two sides. There are no hydrogen bonds between unlike species, so NH3 and H2O are hindered too much. In 5678 of our rev-vdW-DF2 calculations of a fragment or a saddle in a layer of another, made after this rule was chosen, the mean rise was 0.52 eV, and 0.80 eV by this rule, whose mean error was 0.50 eV (77% of the rises' mean size). 40% of those layers were of O, CO, Cl or F, and 75% on pure metals. A full layer can jam, since a step's products need their whole size in it, which can give a false lack of growth. Growth can be very sensitive to those sizes: making one residue 7% smaller cut one cycle's a hundredfold, and giving fragments that differ only in H their own sizes, in place of one, moved some onsets by over 200 K, in several functionals alike. The model also assumes that H crowds only H, that bare metal atoms crowd only each other, that a co-reactant's own O, N, halogen, Si, B, Al or Zn species crowd only each other (but for O beside a halide or oxide precursor), and that all the rest crowd each other. In DFT's layers those groups do crowd each other. The assumption stands in for a real layer's defects and for reactions on top of it, so the groups' amounts can add up to more than a real face holds. One further run has a single group. Where a layer was calculated in two cells, and its lone fragment binds more strongly in the wider one than in the narrower, that gain is left out, as is any smaller repulsion."}, "checks_against_measurements": ["This model missed our pass mark against published processes (70% of each outcome right, and temperatures within 50 K, better than guessing their median and 75% in order). So did an earlier version, whose cases guided its changes. It ran at its own doses, on flat faces, and is fitted to no case, but wasn't built blind to any. Growth counted, self-limited or not, at any temperature that the paper tried, unless one foreign solid stayed favoured. The figures are rev-vdW-DF2's. Its new cases are too few for a pass. Of 6 processes that grew the metal, it grew it in 3, but all of those are just old cases with one more dose. In 6 that grew an oxide or a nitride, it grew no metal, but nothing else either. For 7 precursors, its temperatures of decomposition were a mean 219 K from the published ones (42% of the absolute temperature; +162 K with its sign), or 120 K (23%; +40 K) if their carbon can become graphite, against 85 K for guessing their median. Many of the published ones are only upper bounds, and one is disputed. On the old cases, which are no test of the changes, it grew the metal in 19 of the 24 that did (RPBE in 4, and rev-vdW-DF2 in 2 if every adsorbate crowds every other), and wrongly in 3 of the 11 that didn't. It was off by 78 K (16%; +58 K) in 18 lowest reported temperatures of growth, against 47 K for guessing, and by 267 K (50%; +255 K) in 8 of decomposition, or 126 K (24%; +37 K) with graphite, against 86 K. Temperatures outside 50 to 650 °C count as those ends, and without graphite 9 of the 15 precursors didn't decompose below 650 °C. Most of the processes that grew the metal burn the ligands of Ru, Rh or Ir, and none confirms the model's growth from a chloride, or of a silicide or an aluminide.", "The model also missed our pass mark on published processes for Co, Cu, Ni, Pt, W and four nitrides, with no silicide or aluminide among them. They were listed beforehand, but the model was then changed after runs on closely related cycles, and a few weren't calculated. In rev-vdW-DF2 it grew the metal in 13 of 15 that did (7 if every adsorbate crowds every other, and 4 in RPBE), though two of those were only a Cu precursor's own decomposition. The count stayed at 13 until more of nitrogen's steps were added, which made it 14, but that came after these results had been seen, so the gain is no test. It grew the metal in just 2 of 12 more that had been set aside as poorer tests. It grew a conducting nitride in 2 of 10 that did, and only from 450 °C. Of 28 that gave an oxide, another nitride or nothing, it wrongly grew the conductor in 11 (4 with that crowding), and nothing in 14. With O₂ or O₃ as the only co-reactant, all 12 processes of Co, Cu, Ni and W really gave oxides, but it gave the metal in 7. It was off by a mean 122 K (23% of the absolute temperature; +89 K with its sign) in 11 lowest reported temperatures of growth, most of all on the nitrides, against 79 K for guessing their median. In 11 temperatures of decomposition, many only bounds and none on Cu or Ni, it was off by 264 K (51%; +264 K), or 135 K (26%; +84 K) with graphite, against 66 K. Those figures count as 650 °C the 2 that didn't grow below that, and the 7 that didn't decompose (1 with graphite).", "Against the tabulated enthalpies of 26 whole reactions of 12 precursors (halides, carbonyls and RuO₄), for each molecule of precursor, the mean absolute error was 1.57 eV (47% of the mean size) in rev-vdW-DF2, 1.59 (47%) in r²SCAN+rVV10, 1.94 (57%) in optB88-vdW and 1.76 (52%) in RPBE. Every one was too far uphill in every method, so the methods' spread doesn't show this error. VASP repeated three of them in all but RPBE, and was a further 0.05 to 0.36 eV uphill (2% to 13% of the error). In rev-vdW-DF2, 93 differences between them of over 0.3 eV (5.1 on average) were 15% off, and 95% had the right sign. So rev-vdW-DF2 missed our pass mark (0.5 eV and 15%). For 3 that burn two precursors' ligands, the mean absolute error was 5.53 eV (8.9% of the mean size) in rev-vdW-DF2, 4.46 (7.1%) in r²SCAN+rVV10, 5.67 (9.1%) in optB88-vdW and 4.88 (7.8%) in RPBE. So rev-vdW-DF2 missed our pass mark (the same).", "Against 15 barriers of small molecules on Ru, Rh, Ir and NiAl, derived from measurements (three are those of functionals that match molecular beams, one of them RPBE), the mean absolute error was 0.41 eV (46% of the mean size) in rev-vdW-DF2, 0.50 (55%) in r²SCAN+rVV10, 0.35 (39%) in optB88-vdW and 0.16 (18%) in RPBE. On average rev-vdW-DF2 put the 7 from the gas 0.56 eV (77%) too low, the 5 splittings on the surface 0.29 eV (31%) too low and the 3 recombinations 0.28 eV (22%) too high. In rev-vdW-DF2, 29 differences between them of over 0.2 eV (0.87 on average) were 58% off, and 86% had the right sign. So rev-vdW-DF2 missed our pass mark (0.2 eV and 25%, with differences under 50% off and 85% right in sign). RPBE met it. Trends between faces are barely tested. No measured case had a halogen, a precursor or a large ligand, or was on Mo or a silicide.", "Against 9 binding energies of H, O and small molecules on Ru, Rh and Ir, derived from measurements, the mean absolute error was 0.33 eV (29% of the mean size) in rev-vdW-DF2, 0.49 (43%) in r²SCAN+rVV10, 0.33 (29%) in optB88-vdW and 0.29 (25%) in RPBE. In rev-vdW-DF2, all of them were too strong. RPBE's error is mostly that of NH₃ and two alkanes, which it binds too weakly or not at all. In rev-vdW-DF2, 7 differences between them of over 0.2 eV (0.61 on average) were 25% off, and 100% had the right sign. So rev-vdW-DF2 missed our pass mark (0.2 eV and 25%, with differences under 50% off and 85% right in sign). Trends between faces are barely tested. No measured case had a halogen, a precursor or a large ligand, or was on Mo or a compound."], "this_network": {"fragments": 61, "steps": {"with a saddle": 86, "with no saddle on their lowest proposed path": 3, "with an estimated top": 4}, "layers": 12}, "how_steps_are_given": "Each functional's list is the reaction energy and the barrier (electronic, in eV), and log10 of the rate constant per second at 200, 300 and 400 °C. All are for the bare face, and count from reactants that lie apart, so crowding changes them. A rate is the constant times each reactant's coverage, and a landing's is for one site at its dose's pressure. The bonds and the prefactor are rev-vdW-DF2's, and the prefactor goes with the electronic barrier at 300 °C. The lists of fastest steps rank only scissions, chosen transfers and desorption, and not additions or most other reverse steps, which may be faster.", "cycle": {"simulation": "rev-vdW-DF2's at 375 °C", "outcome": "self-limited growth", "its last cycle's balance for each Co atom, to two figures, without traces but with side reactions, which an endless supply of gas can make huge": "Co(acac)2(g) + 3.7e+06 HCOOH(g) → Co(s) + 3.7e+06 CO2(g) + 2700 CO(g) + 3.7e+06 H2(g) + 2700 H2O(g)", "route": "One closed route along that cycle's net flows, for one unit of Co. Others run beside it, so its net reaction needn't be the balance.", "net": {"reaction": "Co(acac)2(g) + 6 HCOOH(g) → Co(s) + 16 CO(g) + 13 H2(g)", "electronic energy, and free energy at 200, 300 and 400 °C with each gas at 1 bar, in eV": {"rev-vdW-DF2": [20.84, 2.65, -0.41, -3.49], "r²SCAN+rVV10": [23.24, 5.04, 1.98, -1.09], "optB88-vdW": [19.71, 1.52, -1.54, -4.61], "RPBE": [17.62, -0.57, -3.63, -6.7]}, "agreement": "The functionals disagree on the sign at 300 °C, where they differ by up to 5.61 eV, or 297% of its mean size.", "by_other_methods": {"about": "Enthalpy at 298 K, partly from measurement. The gases and the solid's free atoms are in each method, in Gaussians, with rev-vdW-DF2's vibrations. The atoms condense by their elements' measured enthalpies of sublimation (CRC Handbook, 2000), and a compound forms from its elements in rev-vdW-DF2. It has no spin–orbit coupling, whose lowering of a heavy atom would put deposition further downhill. No rate or simulation uses it. Against the tabulated enthalpies of 12 reductions of gaseous halides and oxides by H₂, the mean absolute error was 0.46 eV (20% of the mean size) in ωB97M-V, 0.55 (23%) in ωB97M(2) and 0.35 (15%) in CCSD(T). So ωB97M-V missed our pass mark (0.5 eV and 15%). On the 26 reactions by which the slabs' methods were checked, the mean absolute error was 0.72 eV (21% of the mean size) in ωB97M-V, 0.85 (25%) in ωB97M(2) and 0.32 (9.4%) in CCSD(T). On the 3 that burn ligands, the mean absolute error was 1.68 eV (2.7% of the mean size) in ωB97M-V, 1.68 (2.7%) in ωB97M(2) and 0.32 (2.1%) in CCSD(T) (on the 1 that gave a value). No scored case had Rh or Ir. The double hybrid ωB97M(2) can break down on Ni and Co complexes: it gives 4.0 eV for Ni(CO)4 → Ni + 4 CO, over twice CCSD(T)'s 1.9. No scored case had Co.", "enthalpy_at_25_°C_eV": {"ωB97M-V": 13.86, "ωB97M(2)": 13.42}}}, "doses": [{"dose": "Co(acac)2", "sum": "Co(acac)2(g) → Co(s) + 4 CO(g) + 7 H2(g) + 6 C*", "steps": [{"step": "Co(acac)2(g) → Co(acac)2*", "rev-vdW-DF2": [-2.58, 0.0, 3.7, 3.7, 3.6], "r²SCAN+rVV10": [-2.63, 0.0, 3.7, 3.7, 3.6], "optB88-vdW": [-2.51, 0.0, 3.7, 3.7, 3.6], "RPBE": [1.26, 1.26, -17.5, -15.1, -13.5]}, {"step": "Co(acac)2* → Co(CH3C(O)CHC(CH2)O)(acac)* + H*", "rev-vdW-DF2": [-0.37, 0.32, 10.5, 10.9, 11.2], "r²SCAN+rVV10": [-0.37, 0.38, 9.9, 10.4, 10.7], "optB88-vdW": [-0.29, 0.43, 9.4, 10.0, 10.4], "RPBE": [-0.11, 0.6, 7.6, 8.5, 9.1], "bonds_at_the_saddle": "C–H 1.46 Å", "log10_prefactor": 13.7}, {"step": "Co(CH3C(O)CHC(CH2)O)(acac)* → Co(acac)* + CH3C(O)CHC(CH2)O*", "note": "Its lowest proposed path only rose, with no saddle, so the barrier is a lower bound for that path.", "rev-vdW-DF2": [0.42, 0.75, 6.0, 7.2, 8.1], "r²SCAN+rVV10": [0.27, 0.29, 10.9, 11.3, 11.6], "optB88-vdW": [0.57, 0.84, 5.0, 6.5, 7.5], "RPBE": [0.26, 0.73, 6.1, 7.4, 8.2], "log10_prefactor": 13.8}, {"step": "Co(acac)* → Co(CH3C(O)CHC(CH2)O)* + H*", "rev-vdW-DF2": [-0.4, 0.44, 9.1, 9.8, 10.3], "r²SCAN+rVV10": [-0.47, 0.38, 9.8, 10.4, 10.8], "optB88-vdW": [-0.26, 0.45, 9.0, 9.7, 10.2], "RPBE": [-0.11, 0.32, 10.4, 10.9, 11.2], "bonds_at_the_saddle": "C–H 1.44 Å", "log10_prefactor": 13.7}, {"step": "Co(CH3C(O)CHC(CH2)O)* → Co* + CH3C(O)CHC(CH2)O*", "rev-vdW-DF2": [0.38, 0.68, 4.9, 6.2, 7.1], "r²SCAN+rVV10": [0.38, 0.38, 8.3, 9.0, 9.5], "optB88-vdW": [0.34, 0.62, 5.5, 6.7, 7.5], "RPBE": [0.35, 0.68, 4.8, 6.1, 7.0], "bonds_at_the_saddle": "Co–O 2.65 Å", "log10_prefactor": 12.1}, {"step": "CH3C(O)CHC(CH2)O* → CH2C(O)CHC(CH2)O* + H*", "times": "2", "rev-vdW-DF2": [-0.13, 0.78, 6.0, 7.2, 8.1], "r²SCAN+rVV10": [-0.29, 0.96, 4.1, 5.7, 6.8], "optB88-vdW": [-0.01, 0.84, 5.4, 6.7, 7.7], "RPBE": [0.14, 0.9, 4.7, 6.2, 7.2], "bonds_at_the_saddle": "C–H 1.51 Å", "log10_prefactor": 14.1}, {"step": "CH2C(O)CHC(CH2)O* → CH2C(O)CHC(CH)O* + H*", "times": "2", "rev-vdW-DF2": [0.21, 0.79, 6.2, 7.5, 8.4], "r²SCAN+rVV10": [0.13, 0.98, 4.2, 5.8, 7.0], "optB88-vdW": [0.27, 0.86, 5.5, 6.9, 7.8], "RPBE": [0.32, 0.91, 4.9, 6.4, 7.5], "bonds_at_the_saddle": "C–H 1.76 Å", "log10_prefactor": 14.5}, {"step": "CH2C(O)CHC(CH)O* → CH2C(O)CHC(C)O* + H*", "times": "2", "rev-vdW-DF2": [0.07, 0.61, 7.7, 8.7, 9.4], "r²SCAN+rVV10": [0.25, 0.79, 5.8, 7.1, 8.0], "optB88-vdW": [0.12, 0.66, 7.1, 8.2, 9.0], "RPBE": [0.15, 0.7, 6.7, 7.8, 8.7], "bonds_at_the_saddle": "C–H 1.65 Å", "log10_prefactor": 14.0}, {"step": "CH2C(O)CHC(C)O* → CC(O)CHCO* + CH2*", "times": "2", "rev-vdW-DF2": [0.73, 0.98, 3.9, 5.6, 6.8], "r²SCAN+rVV10": [1.36, 1.36, -0.2, 2.2, 3.9], "optB88-vdW": [0.77, 1.02, 3.5, 5.2, 6.5], "RPBE": [0.57, 1.0, 3.7, 5.4, 6.6], "bonds_at_the_saddle": "C–C 2.04 Å", "log10_prefactor": 14.2}, {"step": "CC(O)CHCO* → OCCHCO* + C*", "times": "2", "rev-vdW-DF2": [-0.1, 0.62, 6.8, 7.9, 8.6], "r²SCAN+rVV10": [0.21, 0.81, 4.8, 6.2, 7.2], "optB88-vdW": [-0.12, 0.62, 6.8, 7.9, 8.6], "RPBE": [0.04, 0.74, 5.5, 6.8, 7.7], "bonds_at_the_saddle": "C–C 1.92 Å", "log10_prefactor": 13.3}, {"step": "OCCHCO* → CHCO* + CO*", "times": "2", "rev-vdW-DF2": [-0.78, 0.45, 9.2, 10.0, 10.6], "r²SCAN+rVV10": [-0.72, 0.51, 8.6, 9.5, 10.1], "optB88-vdW": [-0.73, 0.47, 8.9, 9.8, 10.4], "RPBE": [-0.91, 0.27, 11.1, 11.5, 11.9], "bonds_at_the_saddle": "C–C 1.73 Å", "log10_prefactor": 13.9}, {"step": "CHCO* → CO* + CH*", "times": "2", "rev-vdW-DF2": [-0.47, 0.44, 8.9, 9.7, 10.2], "r²SCAN+rVV10": [-0.01, 0.66, 6.5, 7.7, 8.5], "optB88-vdW": [-0.53, 0.42, 9.1, 9.8, 10.3], "RPBE": [-0.51, 0.37, 9.6, 10.3, 10.7], "bonds_at_the_saddle": "C–C 1.76 Å", "log10_prefactor": 13.5}, {"step": "CO* → CO(g)", "times": "4", "rev-vdW-DF2": [1.79, 1.79, -2.8, 0.4, 2.6], "r²SCAN+rVV10": [1.69, 1.69, -1.8, 1.2, 3.3], "optB88-vdW": [1.71, 1.71, -2.0, 1.0, 3.2], "RPBE": [1.22, 1.22, 3.2, 5.3, 6.8], "log10_prefactor": 16.1}, {"step": "CH2* → CH* + H*", "times": "2", "rev-vdW-DF2": [-0.38, 0.19, 11.6, 11.9, 12.1], "r²SCAN+rVV10": [-0.24, 0.37, 9.7, 10.3, 10.7], "optB88-vdW": [-0.37, 0.22, 11.3, 11.6, 11.8], "RPBE": [-0.31, 0.25, 11.0, 11.4, 11.6], "bonds_at_the_saddle": "C–H 1.58 Å", "log10_prefactor": 13.5}, {"step": "CH* → C* + H*", "times": "4", "rev-vdW-DF2": [0.28, 1.03, 3.3, 5.1, 6.3], "r²SCAN+rVV10": [0.4, 1.22, 1.3, 3.4, 4.9], "optB88-vdW": [0.33, 1.09, 2.7, 4.5, 5.9], "RPBE": [0.44, 1.2, 1.6, 3.6, 5.1], "bonds_at_the_saddle": "C–H 1.66 Å", "log10_prefactor": 14.2}, {"step": "2 H* → H2*, with no saddle by assumption", "times": "7", "note": "Many starts of H2* fell apart as they relaxed on the learned potential PET-MAD, so the simulation lets it split and rejoin with no saddle, beside any path that has one. DFT didn't test that.", "reaction_energy_eV": {"rev-vdW-DF2": 0.81, "r²SCAN+rVV10": 0.94, "optB88-vdW": 0.78, "RPBE": 0.78}}, {"step": "H2* → H2(g)", "times": "7", "rev-vdW-DF2": [0.29, 0.29, 11.6, 12.0, 12.3], "r²SCAN+rVV10": [0.34, 0.34, 11.0, 11.6, 11.9], "optB88-vdW": [0.22, 0.22, 12.4, 12.7, 12.9], "RPBE": [0.02, 0.02, 13.0, 13.1, 13.1], "log10_prefactor": 14.6}, {"step": "Co* → Co(s)", "reaction_energy_eV": {"rev-vdW-DF2": -1.03, "r²SCAN+rVV10": -0.95, "optB88-vdW": -0.98, "RPBE": -0.94}}]}, {"dose": "HCOOH", "sum": "6 HCOOH(g) + 6 C* → 12 CO(g) + 6 H2(g)", "steps": [{"step": "HCOOH(g) → HCOOH*", "times": "6", "rev-vdW-DF2": [-0.65, 0.0, 5.1, 5.0, 5.0], "r²SCAN+rVV10": [-0.79, 0.0, 5.1, 5.0, 5.0], "optB88-vdW": [-0.69, 0.0, 5.1, 5.0, 5.0], "RPBE": [-0.04, 0.0, 1.8, 1.9, 2.0]}, {"step": "HCOOH* → HCOO* + H*", "times": "6", "rev-vdW-DF2": [-0.85, 0.36, 11.1, 11.5, 11.8], "r²SCAN+rVV10": [-0.94, 0.41, 10.6, 11.1, 11.4], "optB88-vdW": [-0.87, 0.37, 11.1, 11.5, 11.8], "RPBE": [-0.61, 0.47, 10.0, 10.6, 11.0], "bonds_at_the_saddle": "O–H 1.48 Å", "log10_prefactor": 14.7}, {"step": "HCOO* → HCO* + O*", "times": "6", "rev-vdW-DF2": [0.15, 0.84, 3.9, 5.4, 6.4], "r²SCAN+rVV10": [0.22, 0.85, 3.8, 5.3, 6.3], "optB88-vdW": [0.22, 0.89, 3.4, 4.9, 6.0], "RPBE": [0.51, 1.14, 0.7, 2.7, 4.2], "bonds_at_the_saddle": "O–C 1.80 Å", "log10_prefactor": 12.7}, {"step": "HCO* → CO* + H*", "times": "12", "rev-vdW-DF2": [-1.08, 0.18, 11.8, 12.1, 12.3], "r²SCAN+rVV10": [-1.0, 0.28, 10.7, 11.2, 11.5], "optB88-vdW": [-1.05, 0.18, 11.8, 12.0, 12.3], "RPBE": [-1.19, 0.15, 12.1, 12.3, 12.5], "bonds_at_the_saddle": "C–H 1.12 Å", "log10_prefactor": 13.6}, {"step": "CO* → CO(g)", "times": "12", "values": "as above"}, {"step": "C* + H* → CH*", "times": "6", "rev-vdW-DF2": [-0.28, 0.75, 5.6, 7.0, 8.0], "r²SCAN+rVV10": [-0.4, 0.82, 4.9, 6.4, 7.5], "optB88-vdW": [-0.33, 0.76, 5.5, 7.0, 8.0], "RPBE": [-0.44, 0.75, 5.6, 7.0, 8.0], "bonds_at_the_saddle": "C–H 1.66 Å", "log10_prefactor": 13.7}, {"step": "CH* + O* → HCO*", "times": "6", "rev-vdW-DF2": [0.82, 1.47, -2.3, 0.4, 2.4], "r²SCAN+rVV10": [0.61, 1.36, -1.2, 1.3, 3.1], "optB88-vdW": [0.83, 1.5, -2.7, 0.1, 2.1], "RPBE": [0.67, 1.46, -2.2, 0.5, 2.4], "bonds_at_the_saddle": "C–O 1.78 Å", "log10_prefactor": 13.3}, {"step": "2 H* → H2*, with no saddle by assumption", "times": "6", "values": "as above"}, {"step": "H2* → H2(g)", "times": "6", "values": "as above"}]}]}, "competing_reactions": {"fastest_steps_of_each_reactant_and_ligand": {"Co(acac)2*": [{"step": "Co(acac)2* → Co(CH3C(O)CHC(CH2)O)(acac)* + H*", "values": "as above"}, {"step": "Co(acac)2* → Co(acac)* + acac*", "note": "Its top isn't a converged saddle, but is held where a learned potential's was.", "rev-vdW-DF2": [0.16, 0.1, 2.2, 3.7], "r²SCAN+rVV10": [-0.04, 0.97, 2.6, 4.3, 5.5], "optB88-vdW": [0.28, 1.38, -1.8, 0.7, 2.4], "RPBE": [0.0, 1.44, -2.4, 0.2, 2.0], "log10_prefactor": 12.8}, {"step": "Co(acac)2* + H* → Co(acac)* + Hacac*", "note": "Its top isn't a converged saddle, but is held where a learned potential's was.", "rev-vdW-DF2": [0.85, -3.3, -0.1, 2.2], "r²SCAN+rVV10": [0.94, 1.54, -2.3, 0.8, 2.9], "optB88-vdW": [0.96, 1.66, -3.6, -0.4, 1.9], "RPBE": [0.6, 1.37, -0.5, 2.2, 4.1], "log10_prefactor": 14.3}, {"step": "Co(acac)2* → Co(acac)2(g)", "rev-vdW-DF2": [2.58, 2.58, -6.7, -1.8, 1.6], "r²SCAN+rVV10": [2.63, 2.63, -7.2, -2.3, 1.2], "optB88-vdW": [2.51, 2.51, -6.0, -1.3, 2.0], "RPBE": [-1.26, 0.0, 13.0, 13.1, 13.1], "log10_prefactor": 20.8}], "HCOOH*": [{"step": "HCOOH* → HCOO* + H*", "values": "as above"}, {"step": "HCOOH* → HCOOH(g)", "rev-vdW-DF2": [0.65, 0.65, 9.8, 10.9, 11.6], "r²SCAN+rVV10": [0.79, 0.79, 8.3, 9.6, 10.6], "optB88-vdW": [0.69, 0.69, 9.4, 10.6, 11.4], "RPBE": [0.04, 0.04, 13.0, 13.1, 13.1], "log10_prefactor": 16.6}, {"step": "HCOOH* → COOH* + H*", "rev-vdW-DF2": [-0.44, 0.35, 8.7, 9.2, 9.6], "r²SCAN+rVV10": [-0.53, 0.27, 9.5, 9.9, 10.2], "optB88-vdW": [-0.35, 0.44, 7.7, 8.4, 8.9], "RPBE": [-0.12, 0.72, 4.7, 6.0, 6.8], "bonds_at_the_saddle": "C–H 1.22 Å", "log10_prefactor": 12.3}], "acac*": [{"step": "acac* + HCOOH* → Hacac* + HCOO*", "rev-vdW-DF2": [-0.16, 0.5, 8.1, 8.9, 9.4], "r²SCAN+rVV10": [0.03, 0.61, 7.0, 7.9, 8.5], "optB88-vdW": [-0.19, 0.52, 7.9, 8.6, 9.2], "RPBE": [-0.01, 0.93, 3.6, 5.1, 6.1], "bonds_at_the_saddle": "O–H 1.29 Å, O–H 1.16 Å", "log10_prefactor": 13.2}, {"step": "acac* → CH3C(O)CHC(CH2)O* + H*", "rev-vdW-DF2": [-0.12, 0.85, 5.8, 7.1, 8.1], "r²SCAN+rVV10": [-0.06, 0.93, 4.9, 6.4, 7.5], "optB88-vdW": [0.0, 0.94, 4.8, 6.3, 7.4], "RPBE": [0.15, 1.02, 3.9, 5.6, 6.8], "bonds_at_the_saddle": "C–H 1.54 Å", "log10_prefactor": 14.6}]}, "the_precursor_alone": {"about": "One dose and purge of the precursor on the clean face at 400 °C, in rev-vdW-DF2's simulation.", "gases_given_off_less_taken_up_per_nm2": {"H2(g)": 16, "CO(g)": 9.0, "Co(acac)2(g)": -2.3, "CO2(g)": 0.14}, "left_on_each_nm2": {"C*": 14}, "one_of_its_routes": "Co(acac)2(g) → Co(s) + 4 CO(g) + 7 H2(g) + 6 C*", "steps": [{"step": "Co(acac)2(g) → Co(acac)2*", "values": "as above"}, {"step": "Co(acac)2* → Co(CH3C(O)CHC(CH2)O)(acac)* + H*", "values": "as above"}, {"step": "Co(CH3C(O)CHC(CH2)O)(acac)* → Co(acac)* + CH3C(O)CHC(CH2)O*", "values": "as above"}, {"step": "Co(acac)* → Co(CH3C(O)CHC(CH2)O)* + H*", "values": "as above"}, {"step": "Co(CH3C(O)CHC(CH2)O)* → Co* + CH3C(O)CHC(CH2)O*", "values": "as above"}, {"step": "CH3C(O)CHC(CH2)O* → CH2C(O)CHC(CH2)O* + H*", "times": "2", "values": "as above"}, {"step": "CH2C(O)CHC(CH2)O* → CH2C(O)CHC(CH)O* + H*", "times": "2", "values": "as above"}, {"step": "CH2C(O)CHC(CH)O* → CH2C(O)CHC(C)O* + H*", "times": "2", "values": "as above"}, {"step": "CH2C(O)CHC(C)O* → CC(O)CHCO* + CH2*", "times": "2", "values": "as above"}, {"step": "CC(O)CHCO* → OCCHCO* + C*", "times": "2", "values": "as above"}, {"step": "OCCHCO* → CHCO* + CO*", "times": "2", "values": "as above"}, {"step": "CHCO* → CO* + CH*", "times": "2", "values": "as above"}, {"step": "CO* → CO(g)", "times": "4", "values": "as above"}, {"step": "CH2* → CH* + H*", "times": "2", "values": "as above"}, {"step": "CH* → C* + H*", "times": "4", "values": "as above"}, {"step": "2 H* → H2*, with no saddle by assumption", "times": "7", "values": "as above"}, {"step": "H2* → H2(g)", "times": "7", "values": "as above"}, {"step": "Co* → Co(s)", "values": "as above"}]}, "by_thermodynamics": {"about": "Each reactant's most favourable overall reaction by itself or with the film, whatever its rate, among the calculated solids and this network's gases, by rev-vdW-DF2's free energy at 300 °C.", "Co(acac)2": {"reaction": "Co(acac)2(g) → Co(s) + 9/2 C(s) + 2 CO2(g) + 7/2 CH4(g)", "electronic energy, and free energy at 200, 300 and 400 °C with each gas at 1 bar, in eV": {"rev-vdW-DF2": [-2.98, -6.06, -6.64, -7.2], "r²SCAN+rVV10": [-2.51, -5.58, -6.16, -6.72], "optB88-vdW": [-2.88, -5.96, -6.53, -7.1], "RPBE": [-3.25, -6.33, -6.91, -7.47]}, "agreement": "The functionals agree on the sign at 300 °C, where they differ by up to 0.75 eV, or 11% of its mean size."}, "HCOOH": {"reaction": "HCOOH(g) → 3/4 CO2(g) + 1/4 CH4(g) + 1/2 H2O(g)", "electronic energy, and free energy at 200, 300 and 400 °C with each gas at 1 bar, in eV": {"rev-vdW-DF2": [-0.48, -0.78, -0.84, -0.9], "r²SCAN+rVV10": [-0.51, -0.81, -0.87, -0.93], "optB88-vdW": [-0.5, -0.8, -0.86, -0.92], "RPBE": [-0.62, -0.92, -0.98, -1.04]}, "agreement": "The functionals agree on the sign at 300 °C, where they differ by up to 0.14 eV, or 16% of its mean size."}}, "decomposition_in_the_gas": {"method": "Single points in Gaussian bases in our DFT code, on PBE0-D3(BJ) structures, for the single steps that a search with the learned potential OrbMol-v2 found likeliest. Saddles have transition-state theory's rates, and bonds that break without one a ceiling, from rejoining at every collision. The rates are for 10 Pa of the vapour in 100 Pa of N2, and are forward ones alone, so less is lost where the products rejoin. Surfaces, chains and routes of several steps aren't counted, and can be far faster. Against 5 measured rates of silanes' and aluminium alkyls' eliminations at high pressure, the rates were off by a mean factor of 18.1 in ωB97M-V, 19.8 in PBE0-D3(BJ) and 86.0 in r²SCAN-D4. As free-energy barriers, in ωB97M-V, 8 differences between them of over 0.2 eV (0.68 on average) were 29% off, and 100% had the right sign. So ωB97M-V missed our pass mark (tenfold, with differences under 50% off and 85% right in sign). No transition metal's rate was checked, nor the slowing at low pressure. These rates aren't in the simulation.", "Co(acac)2": {"fastest_at_400_°C": "Co(acac)2 → Co(acac)(CH3) + CH3C(O)CHCO", "log10 of a ceiling on the calculated channels' forward rate per second at 200, 300 and 400 °C": {"ωB97M-V": [-13.3, -8.4, -4.9], "PBE0-D3(BJ)": [-13.6, -8.6, -5.1], "r²SCAN-D4": [-11.6, -6.2, -3.0], "ωB97M(2)": [-12.9, -8.0, -4.6]}}, "HCOOH": {"fastest_at_400_°C": "HCOOH → H2O + CO", "log10 of the calculated channels' forward rate per second at 200, 300 and 400 °C": {"ωB97M-V": [-18.4, -13.1, -9.4], "PBE0-D3(BJ)": [-18.0, -12.8, -9.1], "r²SCAN-D4": [-16.7, -11.7, -8.2], "ωB97M(2)": [-18.3, -13.0, -9.3], "CCSD(T)": [-18.4, -13.1, -9.3]}}}}, "simulated_growth": {"about": "Simulated every 25 °C. Growth is the metal's atoms a nm² in the last cycle, and counts from 0.15. It's unlimited, as in chemical vapour deposition, if it's over 30 or if a dose of the precursor by itself still deposits over a quarter as much after 200 to 1,900 s of it, on the shared steps, which lack any traps or routes that this cycle's add. That deposit may then still be changing, by tenfold or more. What one reactant deposits otherwise is named at about that share, and etching is a net loss of the metal. Such rates assume an endless supply of gas. Self-limited growth needn't be saturated, since the cycle may clear the residues that stop a reactant by itself. A window is where growth is self-limited, the metal's share of the deposit is within 9 at.% of the film's, the precursor doesn't go on depositing with its residues, and no foreign solid is named. One is named only if it's favoured at the end of every dose (in unlimited growth, of the precursor's), among the elements and the incomplete set of compounds, nearly all binary, that were calculated. The face also has to hold over one atom a nm² of each of its foreign elements, even if only in whole ligands, so a solid may be favoured within a window too. Of several, the one that gains most for each of its atoms is named, though another may be more stable. Where the cycles swing, and no solid passes that test in all of them, one that passes it in over half of them is named. All four functionals put every checked deposition from a halide, a carbonyl or RuO4 too far uphill, by about half of its enthalpy's mean size, so a lack of growth, or etching, may be false even where they agree.", "doubt": "With no Hubbard U, rev-vdW-DF2 forms CoO from its elements with a static energy of -1.58 eV, 32% less in size than r²SCAN+rVV10's -2.33, so it may miss an oxide. The precursor's carbon has no sink in the model's main runs, so any that stays shuts the face, and limits the growth by assumption. A lack of deposition by the precursor alone, or a window's upper end, is therefore no sign that it's stable. In the other limit, if its carbon can also become graphite with no barrier, which may be too easy, the precursor alone first goes on depositing at 150 °C in rev-vdW-DF2. Only bare C atoms and chains become graphite, so any other fragments can jam the face, and delay that by over 100 K. In r²SCAN+rVV10 the equations couldn't be integrated at some temperatures up to 400 °C, which count as giving no growth. Each functional takes free Co(acac)2 at its own lowest spin, with 1 unpaired electron in rev-vdW-DF2, but 3 in r²SCAN+rVV10. On the face they all began from rev-vdW-DF2's spin, so one that favours another may bind it too weakly, by up to several tenths of an eV. At 325 °C in r²SCAN+rVV10 the cycles don't settle, but swing, and their mean is given. Such swings need the model's uniform layer, and may not be real. Near or below the simulated amounts of C*, DFT's layers rebuild the face or react, so their saturation is unsure, and a real face may go on reacting.", "rev-vdW-DF2": {"outcomes": {"50 to 250 °C": "no growth of Co, with solid C favoured", "275 to 300 °C": "self-limited growth, with solid C favoured", "325 to 650 °C": "self-limited growth"}, "°C": [100, 150, 200, 250, 300, 350, 400], "Co in a cycle": [0, 0, 0, 0.12, 2.1, 2.1, 2.4], "Co from the precursor alone, with no sink for its carbon": [0, 0, 0, 0, 0, 0, 0], "Co from the precursor alone, if its residues can form solids, and its carbon graphite, with no barrier": [0, 0.22, 7.0, 100, 940, 5800, 26000], "C left in broken ligands by its first dose": [12, 12, 14, 14, 14, 14, 14], "at_250_°C_where_the_cycles_give_no_growth": {"left_on_each_nm2": {"C*": 13, "O*": 4.8}, "most_limiting_step": "CH* + O* → HCO*, in the dose and purge of HCOOH. Its barrier on the bare face is 1.47 eV. Made ten times faster both ways, it raises the growth a few cycles later from 0.12 to 0.85, the most of 34 tried that pile up no residue. Over the last 20 of 200 more cycles the mean growth is 0.85 with that haste, and 0.12 without."}}, "r²SCAN+rVV10": {"outcomes": {"50 to 250 °C": "no growth of Co, with solid C favoured", "275 °C": "self-limited growth, with solid C favoured", "300 °C": "the equations couldn't be integrated", "325 to 425 °C": "self-limited growth, with solid C favoured", "450 to 650 °C": "self-limited growth"}, "°C": [100, 150, 200, 250, 350, 400], "Co in a cycle": [0, 0, 0.005, 0.1, 1.6, 1.4], "Co from the precursor alone, with no sink for its carbon": [0, 0, 0, 0, 0, 0], "Co from the precursor alone, if its residues can form solids, and its carbon graphite, with no barrier": [0, 0.0071, 0.5, 5.6, 21, 8.0], "where_the_layer_swings_from_cycle_to_cycle_so_that_the_last_ones'_mean_is_given": "325 °C", "C left in broken ligands by its first dose": [12, 12, 13, 12, 11, 9.0], "at_250_°C_where_the_cycles_give_no_growth": {"left_on_each_nm2": {"O*": 4.4, "C2*": 1.7, "CHCC*": 1.6, "CHC*": 1.1}, "most_limiting_step": "CH2CH* + H* → C2H4*, in the dose and purge of HCOOH. Its barrier on the bare face is 0.50 eV. Made ten times faster both ways, it raises the growth a few cycles later from 0.1 to 0.64, the most of 30 tried that pile up no residue. Over the last 20 of 200 more cycles the mean growth is 0.63 with that haste, and 0.1 without."}}, "optB88-vdW": {"outcomes": {"50 to 225 °C": "no growth of Co, with solid C favoured", "250 to 275 °C": "self-limited growth, with solid C favoured", "300 to 650 °C": "self-limited growth"}, "°C": [100, 150, 200, 250, 300, 350, 400], "Co in a cycle": [0, 0, 0.0085, 0.18, 2.2, 2.3, 2.4], "Co from the precursor alone, with no sink for its carbon": [0, 0, 0, 0, 0, 0, 0], "Co from the precursor alone, if its residues can form solids, and its carbon graphite, with no barrier": [0.017, 0.68, 18, 220, 1300, 1200, 58], "C left in broken ligands by its first dose": [11, 11, 14, 14, 13, 13, 14], "at_225_°C_where_the_cycles_give_no_growth": {"left_on_each_nm2": {"C*": 12, "O*": 5.2, "CHCC*": 0.48, "CHC*": 0.14}, "most_limiting_step": "CH* + O* → HCO*, in the dose and purge of HCOOH. Its barrier on the bare face is 1.50 eV. Made ten times faster both ways, it raises the growth a few cycles later from 0.047 to 0.27, the most of 34 tried that pile up no residue. Over the last 20 of 200 more cycles the mean growth is 0.27 with that haste, and 0.047 without."}}, "RPBE": {"outcomes": {"50 to 650 °C": "no growth of Co"}, "°C": [100, 150, 200, 250, 300, 350, 400], "Co in a cycle": [0, 0, 0, 0, 0, 0, 0], "Co from the precursor alone, with no sink for its carbon": [0, 0, 0, 0, 0, 0, 0], "Co from the precursor alone, if its residues can form solids, and its carbon graphite, with no barrier": [0, 0, 0, 0, 0, 0, 0], "C left in broken ligands by its first dose": [0, 0, 0, 0, 0, 0, 0], "at_400_°C_where_the_cycles_give_no_growth": {"left_on_each_nm2": {"O*": 4.8}}}, "rev-vdW-DF2, if every adsorbate crowds every other": {"50 to 300 °C": "no growth of Co, with solid C favoured", "325 to 375 °C": "self-limited growth, with solid C favoured", "400 to 650 °C": "self-limited growth"}}, "one_simulated_cycle": {"about": "Cycle 3 of rev-vdW-DF2's simulation at 375 °C, on each nm². Only the largest amounts are given.", "doses": [{"dose": "Co(acac)2", "gases_given_off_less_taken_up": {"H2(g)": 16, "CO(g)": 8.9, "Co(acac)2(g)": -2.2, "CO2(g)": 0.25}, "left_after_its_purge": {"C*": 13, "O*": 3.6, "C2*": 0.1}}, {"dose": "HCOOH", "gases_given_off_less_taken_up": {"HCOOH(g)": -8300000, "H2(g)": 8300000, "CO2(g)": 8300000, "CO(g)": 6100, "H2O(g)": 6100, "C2H4(g)": 0.026}, "left_after_its_purge": {"O*": 4.1}}]}, "simulated_window_up_to_400_°C": {"rev-vdW-DF2": "325 to 400 °C", "r²SCAN+rVV10": "none", "optB88-vdW": "300 to 400 °C", "RPBE": "none", "agreement": "The functionals disagree on whether there is one.", "rev-vdW-DF2, if every adsorbate crowds every other": "400 °C", "what the precursor's own deposition leaves of each window if its carbon can also become graphite with no barrier": {"rev-vdW-DF2": "none", "optB88-vdW": "none"}, "caveat": "Within rev-vdW-DF2's window, a long dose of the precursor by itself favours solid C. It might go on decomposing on that solid, which the model can't show, so a real window may end far lower.", "solids_within_a_cycle": "At 375 °C rev-vdW-DF2 favours solid C after Co(acac)2, by 0.81 eV an atom. The model keeps such atoms on top, for another dose to remove, so a real film may be less pure, or that solid.", "self-limited growth, without the window's other conditions": {"rev-vdW-DF2": "275 to 400 °C", "r²SCAN+rVV10": "275 and 325 to 400 °C", "optB88-vdW": "250 to 400 °C", "RPBE": "none"}}}